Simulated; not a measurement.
{"formula": "Sr4P2BrCl", "space_group": "P2/m", "property": "band gap under pressure", "method": {"name": "r²SCAN+rVV10, from cells of slightly less and more volume with the shape and atoms relaxed, at 0 K", "program": "dft", "known_error": "In our tests of r²SCAN on nine mostly stiff crystals without moments, the gap's dE/d ln V was on average 1.0 eV from the measured one and its dE/dP 7 meV per GPa, though a soft crystal's error per GPa can be many times that."}, "notes": ["The remaining notes are on the crystal's structure and ground state.", "The gap in r²SCAN+rVV10 is typically 20 to 30% too narrow, by our tests."], "structure": {"cell": {"a": 7.671, "b": 4.428, "c": 7.616, "beta": 109.62}, "sites": [["Sr", "2m", 0.2639, 0, 0.7856], ["Sr", "2n", 0.2408, 0.5, 0.2162], ["P", "1a", 0, 0, 0], ["P", "1e", 0.5, 0.5, 0], ["Br", "1f", 0, 0.5, 0.5], ["Cl", "1g", 0.5, 0, 0.5]], "relaxed_in": "r²SCAN+rVV10", "starting_structure": "a calculated one, made by putting other elements into a structure from the Materials Project or the Crystallography Open Database and relaxing it with the learned potential PET-OMat"}, "values": {"gap_slope_with_pressure_meV_per_GPa": -91.1, "gap_slope_with_log_volume_eV": 3.14, "least_direct_gap_slope_with_log_volume_eV": 3.14, "hydrostatic_bulk_modulus_GPa": 34.5}, "ground_state": {"method": "r²SCAN+rVV10", "program": "dft", "energy_above_hull_meV_per_atom": 9, "band_gap_eV": 1.7, "magnetic_order": "none"}, "notes_on_the_results": {"notes": ["With 2% less and more volume (steps of 0.02 in ln V), and the shape and atoms relaxed, the pressure changes by +0.72 and −0.66 GPa, which is a bulk modulus of 34.5 GPa. Each 1% of volume changes a by 0.26%, b by 0.26% and c by 0.46%, and the angles too.", "The r²SCAN+rVV10 gap changes by −62 meV when squeezed and by +63 meV when stretched, so dE/d ln V is 3.14 eV and dE/dP is −91.1 meV per GPa.", "The gap stays direct, so the least direct gap has nearly the same slope."]}, "run_times": {"this_property": ["r²SCAN+rVV10 relaxation in a fixed cell, 7 runs (8 atoms, 144 k-points): from 4 s (2 steps) to 18 s (3 steps) on 16 vCPUs, summing to 84 s.", "r²SCAN+rVV10 single point with band energies, 3 runs (8 atoms, bands at 46 k-points): from 14 s (45 k-points) to 14 s (36 k-points) on 4 vCPUs (Intel Xeon), summing to 42 s.", "Together these used 25 vCPU-minutes."]}}